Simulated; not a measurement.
{"material": "amorphous As₃₂Sn₇Te₆₁", "family": "infrared chalcogenide glasses", "design": {"base": "Te", "second": "As", "second_percent": 32, "third": "Sn", "third_percent": 7, "fourth": null, "fourth_percent": 0}, "nominal_atomic_percent": {"As": 32.0, "Sn": 7.0, "Te": 61.0}, "method": "One cell of this glass, which learned potentials quenched from the melt and DFT then relaxed. One cell's values scatter about the glass's. The melts were cooled under a load, which was chosen to bring six trial glasses near their measured densities. So fast a quench leaves more disorder than a real glass has, and the composition may really crystallise or unmix. VASP then calculated the cells in r²SCAN+rVV10 at one k-point, without spin. A cell counts as relaxed if no force is over 0.15 eV/Å. A learned potential proposes how the ions follow a strain or a field, and directions in which it slides are pinned. That can leave one cell's modulus a fifth too high. The moduli are Voigt's averages, an upper bound. Neighbours are counted within 0.4 Å of the sum of their covalent radii but not across four-membered rings, and their means are over the atoms. The mean bond length averages each kind of bond's median. The formation energy is from the elements' crystals and molecules, whose runs had their own cutoff and k-meshes, with no correction. The electrons' responses are plain r²SCAN's. The spectrum is of independent electrons on a finer mesh, with the empty bands raised by HSE06's shift. Tauc's line is fitted where α is 100,000 to 400,000 per cm. The index is at 1550 nm, from that spectrum alone. The index leaves out the defects' absorption, below the Tauc gap or under 0.25 eV in r²SCAN. A nearly gapless cell's index can be a fifth from the others'.", "check_against_measurements": {"summary": "Against measurements on chalcogenide films and glasses, this method's mean error, and its root-mean-square error in a change, were: density 3% low and 4% (32 cases, and 1 with no value); Young's modulus 14% low and 20% (32 cases); index 7% high and 11% (18 cases); dielectric constant κ 4% high and 24% (8 cases, and 2 with no value); Tauc gap 22% low and 29% (27 cases). Over amorphous materials of all sorts, they were 1% high and 2% for 50 bond lengths, and 1% high and 13% for 53 coordination numbers. Between like materials the Tauc gap did no better than predicting no change. There were too few cases to judge dielectric constant κ. No formation energy or thermal conductivity was compared.", "properties": {"density": {"bar": "met", "least_change_taken_as_resolved": "10%"}, "Young's modulus": {"bar": "missed, with an error in a change of 20%, against a bar of 13% and 44% for predicting no change", "least_change_taken_as_resolved": "22%"}, "refractive index": {"bar": "missed, with an error in a change of 11%, against a bar of 3.5% and 22% for predicting no change", "least_change_taken_as_resolved": "13%"}, "mean bond length": {"bar": "missed, with an error in a change of 2.7% among films, against a bar of 2% and 22% for predicting no change", "least_change_taken_as_resolved": "4%"}, "mean coordination number": {"bar": "missed, with an error in a change of 13% (15% among films), against a bar of 10% and 69% for predicting no change", "least_change_taken_as_resolved": "17%"}}, "failed": {"Tauc gap, between like materials": "an error in a change of 29%, against a bar of 9% and 24% for predicting no change"}}, "atoms_in_the_cell": {"As": 32, "Sn": 7, "Te": 61}, "density_g_per_cm3": 5.511, "youngs_modulus_gpa": 19.185, "mean_coordination": 2.56, "mean_bond_length_angstrom": 2.728, "formation_energy_ev_per_atom": 0.071, "bulk_modulus_gpa": 16.399, "shear_modulus_gpa": 7.351, "failures": [], "structure_from_the_learned_potential": {"cubic_cell_side_angstrom": 14.69, "positions_angstrom": {"As": [[1.621, 7.209, 0.7], [6.234, 4.893, 10.146], [3.886, 11.734, 3.652], [0.586, 6.486, 5.025], [10.826, 2.341, 4.652], [14.281, 6.959, 7.25], [4.684, 10.292, 6.794], [11.339, 5.611, 5.614], [5.957, 10.794, 12.691], [10.491, 13.343, 14.434], [7.242, 3.208, 13.323], [0.392, 0.118, 10.669], [3.83, 14.38, 13.093], [0.673, 12.411, 2.465], [13.125, 2.512, 5.649], [4.897, 6.591, 13.461], [7.15, 8.504, 7.427], [10.716, 8.292, 8.135], [8.334, 10.806, 13.395], [3.121, 12.011, 5.965], [5.716, 8.786, 3.231], [11.49, 8.12, 2.64], [14.176, 2.162, 9.567], [12.197, 7.827, 6.2], [13.116, 11.559, 1.835], [6.202, 11.058, 4.227], [10.55, 9.62, 0.949], [0.89, 14.5, 1.105], [11.038, 14.554, 5.112], [7.141, 1.691, 6.622], [3.45, 8.13, 6.485], [3.103, 13.445, 0.565]], "Sn": [[2.463, 3.399, 0.963], [12.304, 9.355, 13.151], [8.629, 7.011, 12.842], [4.088, 13.805, 9.281], [2.095, 10.656, 14.443], [0.865, 5.133, 12.079], [1.952, 9.244, 9.809]], "Te": [[4.409, 10.844, 9.316], [7.559, 1.711, 3.952], [8.94, 9.639, 5.846], [8.836, 7.55, 3.922], [2.402, 12.38, 12.086], [7.266, 12.376, 2.127], [3.613, 5.959, 1.847], [0.008, 5.194, 0.229], [9.658, 9.573, 11.479], [5.73, 2.192, 9.475], [11.112, 14.171, 2.215], [1.285, 13.939, 8.367], [9.309, 2.975, 7.453], [5.173, 2.147, 0.872], [4.911, 13.862, 6.454], [10.674, 5.845, 1.537], [11.61, 6.555, 10.043], [1.776, 2.27, 6.797], [8.105, 8.839, 0.495], [13.015, 10.908, 7.86], [7.048, 5.334, 0.182], [9.312, 12.029, 8.158], [13.822, 1.621, 13.592], [13.887, 9.037, 1.392], [2.245, 7.995, 12.8], [13.01, 3.432, 11.578], [13.298, 5.199, 3.859], [14.032, 7.522, 11.084], [3.056, 9.234, 3.307], [12.767, 13.504, 10.714], [5.699, 3.916, 6.655], [10.663, 0.927, 13.103], [6.158, 7.732, 11.423], [11.382, 6.236, 13.623], [4.853, 9.903, 0.223], [4.441, 4.388, 12.003], [4.7, 14.483, 2.328], [12.934, 12.406, 14.007], [13.824, 10.891, 10.796], [9.265, 2.52, 0.222], [8.681, 13.627, 5.923], [14.517, 13.403, 4.752], [12.598, 0.347, 7.221], [6.326, 13.398, 13.29], [5.846, 7.223, 5.421], [1.839, 2.123, 13.114], [1.334, 1.667, 2.917], [12.043, 2.144, 2.247], [1.849, 3.305, 9.38], [5.357, 3.441, 3.867], [8.723, 6.461, 7.993], [7.915, 1.087, 10.887], [0.688, 9.509, 7.079], [3.533, 6.969, 8.818], [7.608, 12.991, 10.43], [9.803, 11.386, 2.799], [12.627, 4.28, 7.566], [12.646, 11.36, 5.028], [2.417, 4.619, 5.391], [10.435, 1.043, 9.035], [8.599, 4.341, 11.28]]}}, "structure_relaxed_by_dft": {"cubic_cell_side_angstrom": 14.915, "positions_angstrom": {"As": [[1.451, 7.161, 0.646], [6.4, 4.911, 10.36], [3.821, 11.878, 3.768], [0.149, 6.343, 5.081], [10.867, 2.337, 4.533], [14.207, 6.453, 7.397], [5.006, 10.709, 7.07], [10.938, 5.975, 5.641], [6.131, 10.55, 12.807], [10.559, 13.691, 14.558], [7.091, 3.217, 14.073], [0.242, 14.696, 10.804], [4.053, 14.359, 13.48], [0.586, 12.671, 2.44], [13.126, 2.712, 5.556], [4.969, 6.79, 13.819], [7.488, 8.871, 7.553], [11.126, 8.461, 8.387], [8.526, 10.767, 13.44], [3.242, 12.207, 6.171], [5.948, 9.059, 3.147], [11.863, 8.479, 2.541], [14.421, 1.866, 9.644], [12.414, 7.839, 6.355], [13.276, 11.875, 1.621], [6.196, 11.363, 4.168], [10.772, 10.178, 1.088], [1.055, 14.673, 0.994], [11.081, 14.815, 5.13], [7.106, 1.737, 6.821], [3.885, 8.51, 6.598], [3.249, 13.455, 0.729]], "Sn": [[2.691, 3.414, 0.702], [12.472, 9.473, 13.152], [8.872, 6.969, 12.939], [3.824, 14.2, 9.435], [2.349, 10.626, 14.838], [0.919, 5.071, 12.144], [2.072, 9.338, 9.813]], "Te": [[4.411, 11.246, 9.573], [7.242, 1.627, 4.126], [9.463, 10.195, 6.364], [9.487, 7.697, 4.164], [2.637, 12.383, 12.467], [7.135, 12.967, 2.263], [3.536, 6.043, 1.84], [0.062, 5.014, 0.08], [9.723, 9.532, 11.475], [5.919, 2.352, 9.746], [11.022, 14.191, 2.219], [1.101, 13.878, 8.467], [9.382, 2.968, 7.541], [5.317, 2.091, 0.837], [4.751, 14.319, 6.671], [10.693, 6.361, 1.418], [11.902, 6.53, 10.233], [1.646, 2.382, 6.722], [8.62, 8.823, 0.398], [13.568, 10.893, 7.756], [7.176, 5.591, 0.27], [9.428, 12.448, 8.109], [14.137, 1.637, 13.711], [14.211, 9.402, 1.088], [2.245, 8.011, 13.121], [13.303, 3.334, 11.626], [13.011, 5.111, 3.922], [14.263, 7.574, 11.33], [3.337, 9.011, 3.21], [12.806, 13.476, 10.802], [5.876, 4.122, 6.808], [10.698, 1.243, 13.552], [6.289, 7.955, 11.815], [11.608, 6.245, 13.76], [5.175, 9.898, 0.243], [4.593, 4.601, 12.298], [4.613, 14.453, 2.761], [13.057, 12.851, 14.087], [13.95, 10.92, 10.93], [9.325, 2.655, 0.598], [8.672, 14.03, 5.979], [14.617, 13.7, 4.689], [12.61, 0.34, 7.241], [6.603, 13.429, 13.706], [6.281, 7.622, 5.512], [1.937, 1.979, 13.164], [1.545, 1.686, 2.71], [12.247, 1.925, 2.247], [1.919, 2.903, 9.453], [5.623, 3.871, 4.001], [9.034, 6.796, 8.108], [8.102, 1.403, 11.351], [0.969, 9.439, 7.074], [3.849, 7.218, 8.848], [7.389, 13.628, 11.046], [9.616, 11.534, 3.013], [12.665, 4.233, 7.702], [12.951, 11.504, 5.081], [2.123, 4.612, 5.177], [10.531, 1.02, 9.113], [8.839, 4.554, 11.312]]}}, "run_times": ["melt and quench on a learned NEP in LAMMPS, and an anneal on PET-MAD-S 1.6, 6 runs (100 atoms): 1,003 to 1,765 s each on 4 vCPUs (AMD EPYC).", "r²SCAN+rVV10 relaxation in VASP, 6 runs (100 atoms): 728 to 1,794 s each on 16 vCPUs (AMD EPYC).", "r²SCAN response to a field in VASP, with no result, 3 runs: 73 to 12,685 s each on 16 vCPUs (AMD EPYC, Intel Xeon).", "r²SCAN+rVV10 elastic constants in VASP, 6 runs (100 atoms): 1,165 to 2,576 s each on 16 vCPUs (AMD EPYC).", "HSE06 levels in VASP, 4 runs (100 atoms): 221 to 476 s each on 16 vCPUs (AMD EPYC).", "r²SCAN optical spectrum in VASP, 4 runs (100 atoms): 683 to 1,313 s each on 16 vCPUs (AMD EPYC).", "r²SCAN response to a field in VASP (100 atoms): 1,717 s on 16 vCPUs (Intel Xeon).", "r²SCAN+rVV10 force constants in VASP (100 atoms): 886 s on 16 vCPUs (AMD EPYC)."]}